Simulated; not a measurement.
{"series": "AlN with 4 X on cation sites and 4 Zr on cation sites, in a cell of 48 formula units, stress-free", "what_changes": "the element X", "about": "These values are gathered from the members' own records, and the series may have further members that aren't given here. A pair of members is compared in the methods that have both. The methods disagree on it if two put it in opposite orders, each by more than any stated margin, and it's otherwise too close to tell if one is within that margin. Signs are counted likewise. A percentage is null where the mean size is within the margin. Agreement between methods doesn't show that they're right.", "quantities": [{"quantity": "the rock salt phase's energy over the wurtzite phase's, in meV per formula unit", "methods_and_checks": ["DFT, from structures that the learned potential PET-MAD proposed. Each semilocal functional has its own relaxations, and any other method is a single point on those of r²SCAN+rVV10. Rock salt's cations are always quasi-random. The nearest checks against measurements follow, for r²SCAN+rVV10. The dopant's share past which rock salt is lower than wurtzite, against where it first appears in films: 33% off on 4 values (mark 25%). This missed our marks. It's 49% against 35 to 40% in AlScN, 37% against 58% in ZnMgO, and 19% against 30% in AlCrN."], "members": [{"member": "Mg", "r²SCAN+rVV10": 224.8, "r²SCAN": 267.1, "PBEsol": 137.7, "LDA": 122.6, "HSE06": 218.1}, {"member": "Ca", "r²SCAN+rVV10": 282.6, "r²SCAN": 325.3, "PBEsol": 188.3, "LDA": 174.1, "HSE06": 281.3}, {"member": "Zn", "r²SCAN+rVV10": 295.9, "r²SCAN": 339.1, "PBEsol": 208.5, "LDA": 197.9, "HSE06": 290.3}, {"member": "Be", "r²SCAN+rVV10": 274.6, "r²SCAN": 313.4, "PBEsol": 184.5, "LDA": 172.5, "HSE06": 263.3}, {"member": "Sr", "r²SCAN+rVV10": 385.2, "r²SCAN": 422.7, "PBEsol": 287.9, "LDA": 281.0, "HSE06": 382.1}], "agreement": {"margin": 2.0, "all methods": {"on_each_member's_sign": {"agree": 5, "disagree": 0}, "on_each_pair's_order": {"agree": 9, "disagree": 0, "too_close_to_tell": 1}}, "r²SCAN against r²SCAN+rVV10": {"on_each_member's_sign": {"agree": 5, "disagree": 0}, "on_each_pair's_order": {"agree": 10, "disagree": 0}, "mean_difference": 40.9, "mean_absolute_difference_as_percent_of_the_mean_size": 14.0, "mean_absolute_difference_in_changes_between_members_as_percent_of_their_mean_size": 4.5}, "PBEsol against r²SCAN+rVV10": {"on_each_member's_sign": {"agree": 5, "disagree": 0}, "on_each_pair's_order": {"agree": 10, "disagree": 0}, "mean_difference": -91.2, "mean_absolute_difference_as_percent_of_the_mean_size": 31.2, "mean_absolute_difference_in_changes_between_members_as_percent_of_their_mean_size": 8.0}, "LDA against r²SCAN+rVV10": {"on_each_member's_sign": {"agree": 5, "disagree": 0}, "on_each_pair's_order": {"agree": 9, "disagree": 0, "too_close_to_tell": 1}, "mean_difference": -103.0, "mean_absolute_difference_as_percent_of_the_mean_size": 35.2, "mean_absolute_difference_in_changes_between_members_as_percent_of_their_mean_size": 6.8}, "HSE06 against r²SCAN+rVV10": {"on_each_member's_sign": {"agree": 5, "disagree": 0}, "on_each_pair's_order": {"agree": 10, "disagree": 0}, "mean_difference": -5.6, "mean_absolute_difference_as_percent_of_the_mean_size": 1.9, "mean_absolute_difference_in_changes_between_members_as_percent_of_their_mean_size": 6.9}}}, {"quantity": "the wurtzite phase's gap, in eV", "methods_and_checks": ["DFT, from structures that the learned potential PET-MAD proposed. Each semilocal functional has its own relaxations, and any other method is a single point on those of r²SCAN+rVV10. The gap counts a defect's level. The nearest checks against measurements follow. The HSE06 gap, against AlScN, AlBN, AlYN and ZnMgO films: 12% off on 13 values (mark 10%); the changes are 39% off; 7 of 8 go the right way. This missed our marks."], "members": [{"member": "Mg", "r²SCAN+rVV10": 2.93, "r²SCAN": 2.94, "PBEsol": 2.52, "LDA": 2.51, "HSE06": 3.73}, {"member": "Ca", "r²SCAN+rVV10": 2.63, "r²SCAN": 2.64, "PBEsol": 2.26, "LDA": 2.24, "HSE06": 3.46}, {"member": "Zn", "r²SCAN+rVV10": 2.7, "r²SCAN": 2.72, "PBEsol": 2.34, "LDA": 2.32, "HSE06": 3.53}, {"member": "Be", "r²SCAN+rVV10": 3.07, "r²SCAN": 3.09, "PBEsol": 2.65, "LDA": 2.64, "HSE06": 3.83}, {"member": "Sr", "r²SCAN+rVV10": 2.48, "r²SCAN": 2.5, "PBEsol": 2.13, "LDA": 2.11, "HSE06": 3.3}], "agreement": {"margin": 0.03, "all methods": {"on_each_member's_sign": {"agree": 5, "disagree": 0}, "on_each_pair's_order": {"agree": 10, "disagree": 0}}, "r²SCAN against r²SCAN+rVV10": {"on_each_member's_sign": {"agree": 5, "disagree": 0}, "on_each_pair's_order": {"agree": 10, "disagree": 0}, "mean_difference": 0.016, "mean_absolute_difference_as_percent_of_the_mean_size": 0.6, "mean_absolute_difference_in_changes_between_members_as_percent_of_their_mean_size": 2.0}, "PBEsol against r²SCAN+rVV10": {"on_each_member's_sign": {"agree": 5, "disagree": 0}, "on_each_pair's_order": {"agree": 10, "disagree": 0}, "mean_difference": -0.382, "mean_absolute_difference_as_percent_of_the_mean_size": 13.8, "mean_absolute_difference_in_changes_between_members_as_percent_of_their_mean_size": 12.8}, "LDA against r²SCAN+rVV10": {"on_each_member's_sign": {"agree": 5, "disagree": 0}, "on_each_pair's_order": {"agree": 10, "disagree": 0}, "mean_difference": -0.398, "mean_absolute_difference_as_percent_of_the_mean_size": 14.4, "mean_absolute_difference_in_changes_between_members_as_percent_of_their_mean_size": 10.8}, "HSE06 against r²SCAN+rVV10": {"on_each_member's_sign": {"agree": 5, "disagree": 0}, "on_each_pair's_order": {"agree": 10, "disagree": 0}, "mean_difference": 0.808, "mean_absolute_difference_as_percent_of_the_mean_size": 29.3, "mean_absolute_difference_in_changes_between_members_as_percent_of_their_mean_size": 11.5}}}, {"quantity": "the barrier to uniform reversal by the layered hexagonal structure, in meV per formula unit", "methods_and_checks": ["DFT, from structures that the learned potential PET-MAD proposed. Each semilocal functional has its own relaxations, and any other method is a single point on those of r²SCAN+rVV10. A barrier is its top over the starting state, so it leaves out the larger climb from any lower structure on the way. Barriers have no measured values. The nearest checks against measurements follow, for r²SCAN+rVV10. The steepest slope of a uniform reversal's energy against its polarisation, in stress-free cells, against alloy films' coercive fields: 4.0 times as large on 9 values (mark 50%). This missed our marks. In clamped AlScN it's 6 times. Films switch by nuclei and moving walls. That slope's relative changes, against those of coercive fields: the changes are 39% off; 12 of 14 go the right way. This met our marks."], "members": [{"member": "Mg", "r²SCAN+rVV10": 153.5, "r²SCAN": 162.2, "PBEsol": 123.1, "LDA": 120.4, "HSE06": 149.8}, {"member": "Ca", "r²SCAN+rVV10": 195.0, "r²SCAN": 204.8, "PBEsol": 153.4, "LDA": 149.8, "HSE06": 191.1}, {"member": "Zn", "r²SCAN+rVV10": 189.9, "r²SCAN": 199.5, "PBEsol": 155.4, "LDA": 155.0, "HSE06": 185.4}, {"member": "Be", "r²SCAN+rVV10": 179.8, "r²SCAN": 188.1, "PBEsol": 145.4, "LDA": 144.0, "HSE06": 174.4}, {"member": "Sr", "r²SCAN+rVV10": 262.8, "r²SCAN": 271.1, "PBEsol": 216.3, "LDA": 216.5, "HSE06": 256.0}], "agreement": {"margin": 2.0, "all methods": {"on_each_member's_sign": {"agree": 5, "disagree": 0}, "on_each_pair's_order": {"agree": 9, "disagree": 1}}, "r²SCAN against r²SCAN+rVV10": {"on_each_member's_sign": {"agree": 5, "disagree": 0}, "on_each_pair's_order": {"agree": 10, "disagree": 0}, "mean_difference": 8.94, "mean_absolute_difference_as_percent_of_the_mean_size": 4.6, "mean_absolute_difference_in_changes_between_members_as_percent_of_their_mean_size": 1.8}, "PBEsol against r²SCAN+rVV10": {"on_each_member's_sign": {"agree": 5, "disagree": 0}, "on_each_pair's_order": {"agree": 9, "disagree": 0, "too_close_to_tell": 1}, "mean_difference": -37.5, "mean_absolute_difference_as_percent_of_the_mean_size": 19.1, "mean_absolute_difference_in_changes_between_members_as_percent_of_their_mean_size": 16.9}, "LDA against r²SCAN+rVV10": {"on_each_member's_sign": {"agree": 5, "disagree": 0}, "on_each_pair's_order": {"agree": 9, "disagree": 1}, "mean_difference": -39.1, "mean_absolute_difference_as_percent_of_the_mean_size": 19.9, "mean_absolute_difference_in_changes_between_members_as_percent_of_their_mean_size": 15.7}, "HSE06 against r²SCAN+rVV10": {"on_each_member's_sign": {"agree": 5, "disagree": 0}, "on_each_pair's_order": {"agree": 10, "disagree": 0}, "mean_difference": -4.86, "mean_absolute_difference_as_percent_of_the_mean_size": 2.5, "mean_absolute_difference_in_changes_between_members_as_percent_of_their_mean_size": 3.3}}}, {"quantity": "the barrier on the lowest free path found, in meV per formula unit", "methods_and_checks": ["DFT, from structures that the learned potential PET-MAD proposed. Each semilocal functional has its own relaxations, and any other method is a single point on those of r²SCAN+rVV10. A barrier is its top over the starting state, so it leaves out the larger climb from any lower structure on the way. On a free path the rows of atoms needn't reverse in step, so its barrier depends on the cell's size. The main method is r²SCAN+rVV10. The other methods have only the saddle that is highest in the main one. Barriers have no measured values. The nearest checks against measurements follow, for r²SCAN+rVV10. The steepest slope of a uniform reversal's energy against its polarisation, in stress-free cells, against alloy films' coercive fields: 4.0 times as large on 9 values (mark 50%). This missed our marks. In clamped AlScN it's 6 times. Films switch by nuclei and moving walls. That slope's relative changes, against those of coercive fields: the changes are 39% off; 12 of 14 go the right way. This met our marks."], "members": [{"member": "Mg", "r²SCAN+rVV10": 81.1, "r²SCAN": 78.2, "PBEsol": 79.2, "LDA": 81.8, "HSE06": 78.7}, {"member": "Ca", "r²SCAN+rVV10": 71.4, "r²SCAN": 68.6, "PBEsol": 68.3, "LDA": 70.9, "HSE06": 67.7}, {"member": "Zn", "r²SCAN+rVV10": 85.4, "r²SCAN": 82.8, "PBEsol": 82.0, "LDA": 84.6, "HSE06": 82.4}, {"member": "Be", "r²SCAN+rVV10": 75.2, "r²SCAN": 72.2, "PBEsol": 72.7, "LDA": 75.3, "HSE06": 71.7}, {"member": "Sr", "r²SCAN+rVV10": 74.2, "r²SCAN": 71.7, "PBEsol": 71.0, "LDA": 74.1, "HSE06": 71.3}], "agreement": {"margin": 2.0, "all methods": {"on_each_member's_sign": {"agree": 5, "disagree": 0}, "on_each_pair's_order": {"agree": 9, "disagree": 0, "too_close_to_tell": 1}}, "r²SCAN against r²SCAN+rVV10": {"on_each_member's_sign": {"agree": 5, "disagree": 0}, "on_each_pair's_order": {"agree": 9, "disagree": 0, "too_close_to_tell": 1}, "mean_difference": -2.76, "mean_absolute_difference_as_percent_of_the_mean_size": 3.6, "mean_absolute_difference_in_changes_between_members_as_percent_of_their_mean_size": 3.7}, "PBEsol against r²SCAN+rVV10": {"on_each_member's_sign": {"agree": 5, "disagree": 0}, "on_each_pair's_order": {"agree": 9, "disagree": 0, "too_close_to_tell": 1}, "mean_difference": -2.82, "mean_absolute_difference_as_percent_of_the_mean_size": 3.6, "mean_absolute_difference_in_changes_between_members_as_percent_of_their_mean_size": 10.6}, "LDA against r²SCAN+rVV10": {"on_each_member's_sign": {"agree": 5, "disagree": 0}, "on_each_pair's_order": {"agree": 9, "disagree": 0, "too_close_to_tell": 1}, "mean_difference": -0.12, "mean_absolute_difference_as_percent_of_the_mean_size": 0.6, "mean_absolute_difference_in_changes_between_members_as_percent_of_their_mean_size": 10.3}, "HSE06 against r²SCAN+rVV10": {"on_each_member's_sign": {"agree": 5, "disagree": 0}, "on_each_pair's_order": {"agree": 9, "disagree": 0, "too_close_to_tell": 1}, "mean_difference": -3.1, "mean_absolute_difference_as_percent_of_the_mean_size": 4.0, "mean_absolute_difference_in_changes_between_members_as_percent_of_their_mean_size": 9.2}}}, {"quantity": "the polarisation that reverses by the layered hexagonal structure, in μC/cm²", "methods_and_checks": ["DFT, from structures that the learned potential PET-MAD proposed. Each semilocal functional has its own relaxations, and any other method is a single point on those of r²SCAN+rVV10. The nearest checks against measurements follow, for r²SCAN+rVV10. The polarisation, against the remanent one of AlScN, AlBN, AlYN, AlGdN, GaScN and ZnMgO films: 7% off on 15 values (mark 10%); the changes are 37% off; 6 of 6 go the right way. This met our marks."], "members": [{"member": "Mg", "r²SCAN+rVV10": 123.5, "r²SCAN": 123.5, "PBEsol": 122.3, "LDA": 123.8}, {"member": "Ca", "r²SCAN+rVV10": 121.8, "r²SCAN": 121.7, "PBEsol": 120.7, "LDA": 122.0}, {"member": "Zn", "r²SCAN+rVV10": 125.0, "r²SCAN": 124.9, "PBEsol": 123.8, "LDA": 125.6}, {"member": "Be", "r²SCAN+rVV10": 126.4, "r²SCAN": 126.3, "PBEsol": 125.2, "LDA": 126.9}, {"member": "Sr", "r²SCAN+rVV10": 123.1, "r²SCAN": 122.9, "PBEsol": 122.1, "LDA": 123.9}], "agreement": {"margin": 0.3, "all methods": {"on_each_member's_sign": {"agree": 5, "disagree": 0}, "on_each_pair's_order": {"agree": 9, "disagree": 0, "too_close_to_tell": 1}}, "r²SCAN against r²SCAN+rVV10": {"on_each_member's_sign": {"agree": 5, "disagree": 0}, "on_each_pair's_order": {"agree": 10, "disagree": 0}, "mean_difference": -0.1, "mean_absolute_difference_as_percent_of_the_mean_size": 0.1, "mean_absolute_difference_in_changes_between_members_as_percent_of_their_mean_size": 3.6}, "PBEsol against r²SCAN+rVV10": {"on_each_member's_sign": {"agree": 5, "disagree": 0}, "on_each_pair's_order": {"agree": 9, "disagree": 0, "too_close_to_tell": 1}, "mean_difference": -1.14, "mean_absolute_difference_as_percent_of_the_mean_size": 0.9, "mean_absolute_difference_in_changes_between_members_as_percent_of_their_mean_size": 4.5}, "LDA against r²SCAN+rVV10": {"on_each_member's_sign": {"agree": 5, "disagree": 0}, "on_each_pair's_order": {"agree": 9, "disagree": 0, "too_close_to_tell": 1}, "mean_difference": 0.48, "mean_absolute_difference_as_percent_of_the_mean_size": 0.4, "mean_absolute_difference_in_changes_between_members_as_percent_of_their_mean_size": 13.5}}}]}